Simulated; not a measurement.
{"formula": "La6Ir3Au2", "space_group": "C2/m", "property": "orbital make-up of the electronic states", "method": {"name": "r²SCAN, with Löwdin's projections of the states", "program": "our DFT code", "known_error": "In our tests on 61 crystals, our DFT code and VASP agreed within 0.05 eV on a centre and 1 point on a share nine times in ten, but another choice of orbitals often changes a share by 10 to 60% of itself, and typically moves a centre by 0.1 eV, or by 0.3 for an early metal's d and 0.7 for a metal's p."}, "notes": ["Our DFT code projects the states on free atoms' orbitals, made orthogonal by Löwdin's method, and our own script averages over energy, so counts and shares are approximate.", "A shell's centre is the mean energy of the middle 80% of its filled states, over all its element's atoms, and its marks are the means around their 10% and 90% points. Its count includes its share of the bonds, so a formally empty shell has one too.", "Energies are from the Fermi level, and states are counted down to −12 eV, or −17 for La 5d. A shell may have gaps between its marks, so its centre is a mean and needn't be a level. Weight in a distant band can pull a mark far out, and the centre too.", "Densities of states are of both spins, and are converged to about 5%, except beside narrow peaks and in dips. Those at the Fermi level are averaged over about 0.1 eV, so beside a steep edge they take in its tail.", "The rest of the states lies in shells that aren't named, such as most elements' outer s, or in no orbital, as between the atoms. Most metals' empty p shells aren't projected on, so their neighbours' counts and shares take in part of that weight.", "The d shell of La is wide enough to take in part of the neighbours' states, so its weight in the filled states and at the Fermi level can be too high.", "The f shell of La is empty in the free atom, so its count is mixed in from other states, and its weight in the filled states and at the Fermi level depends much on the projection.", "These states are calculated without spin–orbit coupling, which would split Au 5d and Ir 5d."], "values": {"filled_shells": {"La 5d": {"electrons_per_atom": 2.0, "centre_eV": -2.46, "lower_mark_eV": -4.5, "upper_mark_eV": -0.4}, "La 4f": {"electrons_per_atom": 0.2, "centre_eV": -2.35, "lower_mark_eV": -3.8, "upper_mark_eV": -0.5}, "Ir 5d": {"electrons_per_atom": 8.0, "centre_eV": -2.64, "lower_mark_eV": -3.3, "upper_mark_eV": -2.2}, "Au 5d": {"electrons_per_atom": 9.6, "centre_eV": -5.05, "lower_mark_eV": -5.2, "upper_mark_eV": -4.7}}, "states_at_the_fermi_level_per_eV_per_atom": 0.53, "mean_states_per_eV_per_atom_in_ranges_from_the_fermi_level": {"−1.5 to 0 eV": 0.41, "−0.3 to 0 eV": 0.4, "0 to 0.3 eV": 0.7, "0 to 1.5 eV": 1.15}, "shares_at_the_fermi_level_percent": {"La 5d": 60, "La 4f": 6, "Ir 5d": 4, "Au 5d": 1, "the rest": 29}, "states_at_the_fermi_level_per_eV_per_atom_of_its_element": {"La 5d": 0.58, "La 4f": 0.06, "Ir 5d": 0.081, "Au 5d": 0.023}}, "structure": {"cell": {"a": 7.347, "b": 12.719, "c": 7.575, "beta": 108.67}, "sites": [["La", "4i", 0.2534, 0, 0.7859], ["La", "8j", 0.2334, 0.1711, 0.2151], ["Ir", "2a", 0, 0, 0], ["Ir", "4g", 0, 0.3349, 0], ["Au", "4h", 0, 0.1667, 0.5]], "relaxed_in": "r²SCAN", "starting_structure": "a calculated one from the Alexandria database"}, "ground_state": {"method": "r²SCAN", "program": "our DFT code", "energy_above_hull_meV_per_atom": 27, "magnetic_order": "none"}, "notes_on_the_results": {"notes": ["Within 1.5 eV of the Fermi level the density of states, per eV and atom and averaged over about 0.1 eV, is highest (1.77) at +0.85 eV. Within 1.5 eV of the Fermi level it is lowest (0.17) at the lower end of that range."]}, "run_times": {"this_property": ["Our DFT code, r²SCAN single point with density of states (11 atoms, 180 k-points, 1,089-point k-mesh for the density of states): 68 s on 16 vCPUs (AMD EPYC)."]}}